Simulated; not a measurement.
{"formula": "SbS2", "space_group": "P2_1", "property": "Mössbauer parameters", "of": {"nucleus": "121Sb"}, "method": {"name": "r²SCAN+rVV10", "program": "dft", "known_error": "In our tests its isomer shifts missed 16 measured ones by 0.5 mm/s on average, and its quadrupole couplings missed 83 measured ones of various elements, three of them Sb's, by 10% in the median."}, "notes": ["The parameters are for atoms at rest. Velocities are for the γ ray of 37.13 keV. The coupling is eQVzz, for the ground level's tabulated quadrupole moment Q of −543 mb (Stone, IAEA, INDC(NDS)-0833, 2021). A site's number counts its element's sites in the structure's order.", "The isomer shift is against InSb, from the density at the nucleus by a straight line that is fitted to the measured shifts of 16 sites. In our tests that line put InSb itself at +0.47 mm/s, and not at zero. How well it ranks similar crystals hasn't been tested.", "Spin–orbit coupling is left out, which can move the gradients at and beside Sb. In our tests it moved some heavy elements' by next to nothing, and Bi's in Bi₂Se₃ by over half.", "The remaining notes are on the crystal's structure and ground state.", "The gap in r²SCAN+rVV10 is typically 20 to 30% too narrow, by our tests."], "structure": {"cell": {"a": 7.214, "b": 10.329, "c": 8.07, "beta": 106.3}, "sites": [["Sb", "2a", 0.0103, 0, 0.131], ["Sb", "2a", 0.087, 0.0069, 0.6484], ["Sb", "2a", 0.3257, 0.763, 0.4566], ["Sb", "2a", 0.3993, 0.7649, 0.9697], ["S", "2a", 0.0726, 0.7692, 0.628], ["S", "2a", 0.0757, 0.7683, 0.1576], ["S", "2a", 0.2363, 0.4683, 0.1707], ["S", "2a", 0.2517, 0.4816, 0.7022], ["S", "2a", 0.3271, 0.998, 0.9471], ["S", "2a", 0.3293, -0.0002, 0.4702], ["S", "2a", 0.346, 0.2834, 0.1983], ["S", "2a", 0.3624, 0.2969, 0.7269]], "relaxed_in": "r²SCAN+rVV10", "starting_structure": "a guess, made by putting other elements into another crystal's structure, and relaxing or resizing it with learned potentials"}, "values": {"sites": {"Sb1": {"isomer_shift_mm_per_s": -5.8, "quadrupole_coupling_mm_per_s": 9.46, "Vzz_1e21_V_per_m2": -21.6, "asymmetry": 0.15, "Vzz_axis": "at 28° to its shortest bond (to S)"}, "Sb2": {"isomer_shift_mm_per_s": -5.57, "quadrupole_coupling_mm_per_s": 9.44, "Vzz_1e21_V_per_m2": -21.5, "asymmetry": 0.09, "Vzz_axis": "at 37° to its shortest bond (to S)"}, "Sb3": {"isomer_shift_mm_per_s": -5.64, "quadrupole_coupling_mm_per_s": 10.12, "Vzz_1e21_V_per_m2": -23.1, "asymmetry": 0.03, "Vzz_axis": "at 27° to its shortest bond (to S)"}, "Sb4": {"isomer_shift_mm_per_s": -5.67, "quadrupole_coupling_mm_per_s": 9.54, "Vzz_1e21_V_per_m2": -21.7, "asymmetry": 0.24, "Vzz_axis": "at 37° to its shortest bond (to S)"}}, "mean_isomer_shift_mm_per_s": -5.67}, "ground_state": {"method": "r²SCAN+rVV10", "program": "dft", "energy_above_hull_meV_per_atom": 21, "magnetic_order": "none"}, "notes_on_the_results": {"notes": ["By Löwdin's projections, Sb1's valence shell holds 1.85 s and 2.40 p electrons, of which the p orbital along the axis of Vzz holds 0.90 electrons, and the two across it 0.75 each on average; Sb3's valence shell holds 1.85 s and 2.39 p electrons, of which the p orbital along the axis of Vzz holds 0.91 electrons, and the two across it 0.74 each on average; Sb4's valence shell holds 1.85 s and 2.43 p electrons, of which the p orbital along the axis of Vzz holds 0.93 electrons, and the two across it 0.75 each on average. These counts move charge from anions to cations, so they compare only between sites with like neighbours, and to about 0.03 electron. In our tests an imbalance of under 0.2 electron followed the gradient poorly. In a few test crystals an s electron was worth about −19 mm/s of shift, and a p electron +1.", "The remaining notes are on the crystal's structure and ground state.", "Another structure of this formula, one built by analogy with a form of BiS₂, in space group C2/m, whose strongest bonds, judged by their lengths, form layers, lies 14 meV per atom below the crystal."]}, "run_times": {"this_property": ["r²SCAN+rVV10 single point with electric field gradients (24 atoms, 72 k-points): 29 s on 16 vCPUs (AMD EPYC).", "r²SCAN+rVV10 single point (24 atoms, 72 k-points): 35 s on 16 vCPUs (AMD EPYC).", "Together these used 17 vCPU-minutes."]}}